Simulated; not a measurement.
{"formula": "EuAg4Sb2", "space_group": "R-3m", "property": "band gap", "method": {"name": "HSE06, without phonons or spin–orbit coupling", "program": "dft", "known_error": "In our tests HSE06 closed several narrow gaps, of up to 0.3 eV, and an optical one of 0.75 eV. A zero can also be false where the real crystal has a lower symmetry."}, "notes": ["The run keeps the crystal's symmetry, so it could miss a gap that needs orbitals or charges to order.", "The remaining notes are on the crystal's structure and ground state.", "r²SCAN puts Eu's filled 4f levels too high, which narrows the gap of a compound of divalent Eu or closes it, and its volume can be 5% too small.", "r²SCAN can choose the wrong magnetic order in a metal."], "values": {"band_gap_eV": 0.0}, "structure": {"cell": {"a": 4.72, "c": 24.763}, "sites": [["Eu", "3a", 0, 0, 0], ["Ag", "6c", 0, 0, 0.1439], ["Ag", "6c", 0, 0, 0.435], ["Sb", "6c", 0, 0, 0.2585]], "relaxed_in": "r²SCAN", "starting_structure": "a measured one from the Crystallography Open Database"}, "ground_state": {"method": "r²SCAN", "program": "dft", "energy_above_hull_meV_per_atom": 4, "band_gap_eV": 0.0, "band_gap_with_spin_orbit_eV": 0.0, "magnetic_order": "ferromagnetic"}, "notes_on_the_results": {"notes": ["Neither spin has a gap at the Fermi level in HSE06.", "The remaining notes are on the crystal's structure and ground state.", "Spin–orbit coupling takes the ground state's density of states at the Fermi level from 0.24 to 0.29 per eV per atom."]}, "run_times": {"this_property": ["HSE06 single point with band energies, 2 runs (7 atoms, 108 k-points, bands at 3 k-points, spin-polarised): 1.9 to 2.1 min each on 16 vCPUs (AMD EPYC).", "PBEsol+U single point, 2 runs (7 atoms, 25 k-points, spin-polarised): 6 to 11 s each on 4 vCPUs (AMD EPYC).", "PBEsol+U search for the lowest filling of the orbitals (7 atoms, 25 k-points, spin-polarised, light settings): 7 s on 4 vCPUs (AMD EPYC).", "Together these used 66 vCPU-minutes."]}}